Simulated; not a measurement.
{"formula": "BaSrCd2O2S2", "space_group": "P3m1", "property": "spin–orbit splittings at the band edges", "method": {"name": "r²SCAN with spin–orbit coupling", "program": "dft", "known_error": "In our tests on 11 semiconductors with no atom heavier than tellurium, r²SCAN's split-off energies were typically 5% under the measured ones (in Carrier and Wei, arXiv:cond-mat/0403409), while its gaps are usually too narrow, and its spin splittings have had only one test against measurement (Sakano et al., arXiv:1205.3005)."}, "notes": ["The bands, and so the gap, were made self-consistent with spin–orbit coupling, with no atom moved.", "The remaining notes are on the crystal's structure and ground state.", "The gap of an oxide of Zn, Cd, In or tetravalent Sn in r²SCAN is often half the real one."], "values": {"r²SCAN_gap_without_the_coupling_eV": 2.44, "r²SCAN_gap_with_the_coupling_eV": 2.42, "valence_top_at": "Γ", "conduction_bottom_at": "Γ", "valence_spin_splitting_meV": 0, "valence_spin_splitting_coefficient_α_eV_Å": "under 0.05", "conduction_spin_splitting_meV": 0, "conduction_spin_splitting_coefficient_α_eV_Å": "under 0.05"}, "structure": {"cell": {"a": 4.124, "c": 12.358}, "sites": [["Ba", "1a", 0, 0, 0], ["Sr", "1b", "1/3", "2/3", 0.5002], ["Cd", "1c", "2/3", "1/3", 0.2751], ["Cd", "1c", "2/3", "1/3", 0.7587], ["O", "1c", "2/3", "1/3", 0.4468], ["O", "1c", "2/3", "1/3", 0.9306], ["S", "1a", 0, 0, 0.6787], ["S", "1b", "1/3", "2/3", 0.1953]], "relaxed_in": "r²SCAN", "starting_structure": "a calculated one from the Open Quantum Materials Database"}, "ground_state": {"method": "r²SCAN", "program": "dft", "energy_above_hull_meV_per_atom": 7, "magnetic_order": "none"}, "notes_on_the_results": {"notes": ["Without the coupling, neither edge is a threefold level that lies clear of the other bands, so no split-off energy is given.", "Spins at the valence edge: the band's two branches lie within 1 meV of each other. Near Γ they have no splitting that is linear in k, or one with a coefficient under 0.05 eV Å.", "Spins at the conduction edge: the band's two branches lie within 1 meV of each other. Near Γ they have no splitting that is linear in k, or one with a coefficient under 0.05 eV Å. The fit gives about 0.033, which is too small to be resolved here."]}, "run_times": {"this_property": ["r²SCAN+SOC single point with band energies (8 atoms, 72 k-points, with a search for the band edges over many further k-points): 24 s on 16 vCPUs (Intel Xeon)."]}}